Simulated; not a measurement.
{"material": "amorphous SiO₂/largely crystalline HfO₂ with an oxide layer of 75% Lu and 25% Ge", "family": "dipole layers between amorphous silica and largely crystalline hafnia", "design": {"dopant": "Ge", "codopant": "Lu", "share": 75}, "added_cations_1e14_per_cm2": {"Ge": 1.81, "Lu": 5.44}, "method": "Learned potentials made this structure. NEP89 quenched the two films, and PET-MAD relaxed them, and then, with every mass set to 25 u, melted the middle of the stack at 5000 K, held it at 3200 K for 4.5 ps, cooled it to 1400 K in 9 ps and then to 100 K, and relaxed it. r²SCAN at 500 eV (PAW, Γ point, dipole correction) then relaxed it for up to 12 steps, towards 0.12 eV/Å. Atoms tagged 0 stayed where the potentials put them, and those tagged 2 moved as one body. The undoped stacks' and crystalline oxides' values were calculated beforehand in the DFT code, with the same PAW files. A threshold shift is the vacuum step of a blank, which is the same stack with a layer of HfO₂, less this stack's.", "check_against_measurements": "This method missed its check: for six elements, differences between mean shifts were 0.32 V off, where 0.25 was allowed and predicting no change gives 0.44. That supports a large change's direction, and not its size. The other quantities are unchecked. No measured shift was compared for Ge. No measured shift was compared for Lu.", "limits": "There is no silicon channel, gate metal or fixed charge, and the layer was put at the interface by hand. The potentials have no explicit long-range electrostatics. PET-MAD's energies favour large dipoles more than r²SCAN's do, so it probably exaggerates differences between layers. The slab's free faces can set its gap. The melt's height is fixed by an assumed volume for each oxide, which the added thickness mostly repeats.", "note": "This is one small glass. Its step scatters from glass to glass by 0.6 to 1.2 V, depending on the layer, so only the mean of many is a prediction. A state's shares are as the DFT code divides it among the atoms, and another division would give other shares.", "zero_of_the_shifts": "The blank only adds HfO₂ to HfO₂, which should shift nothing, yet its vacuum step lies 0.26 ± 0.05 V from that of the stack with no layer, for an unknown cause. So the zero of these shifts is unsure by about that much, and those from the blank were mostly more negative than the measured ones. This layer's mean shift is negative from the blank and positive from the stack with no layer, so the calculation doesn't show which way it moves a threshold.", "threshold_shift_of_all_cells_V": {"mean": -0.256, "standard_error": 0.082, "cells": 127, "mean_from_the_stack_with_no_layer": 0.015}, "r2SCAN": {"vacuum_step_hafnia_less_silica_eV": -0.05, "slab_gap_eV": 3.083, "highest_filled_state_shares": {"O": 0.96, "Si": 0.0, "Hf": 0.04, "Lu": 0.0, "Ge": 0.0}, "lowest_empty_state_shares": {"O": 0.6, "Si": 0.08, "Hf": 0.15, "Lu": 0.06, "Ge": 0.12}, "threshold_shift_V": -0.901, "largest_force_left_eV_per_angstrom": 0.068, "dopants": {"Ge": {"effective_coordination_number": 4.29, "oxygen_bond_angstrom": 1.792, "share_of_its_oxygens_on_Si": 0.22, "share_of_its_oxygens_on_Hf": 0.56}, "Lu": {"effective_coordination_number": 4.95, "oxygen_bond_angstrom": 2.179, "share_of_its_oxygens_on_Si": 0.83, "share_of_its_oxygens_on_Hf": 0.12}}, "Si_O_Si_bridges": 37, "oxygens_on_one_Si": 22, "O_O_bonds": 0}, "structure_from_the_learned_potentials": {"cell_angstrom": [10.5, 10.5, 29.0], "elements": "O O O O Si O O Si O O O Si O O Si O O Si O O O O O O O O O O Si O Si O Si O O Si O Si O O O O Si O Si O O Si O O Si Si Si O O Si O O O O O Si Si O Si Si O Si Si Si O O O O O O O O O O Hf Hf Hf Hf Hf O Hf O O Hf Hf O O O O O O O O Hf O O O Hf Hf O Hf O O Hf Hf O Hf O O Hf O O O O O O Hf O O Hf Hf Hf O O Hf Hf Hf O Hf O O O O O O O O O O Lu O Lu O Lu O O O Ge O O O Lu O Lu Lu O Ge O O", "tags": "010000101011000010001100101101100111011101101010101010001111111000110110212121212221211122121222221122121221111222212111122112112111222211111221111111111111111111111", "positions_angstrom": [[1.927, 1.31, 7.576], [5.208, 0.82, 14.751], [3.949, 4.829, 5.804], [0.362, 1.265, 5.455], [1.901, 1.433, 5.943], [4.692, 8.739, 5.32], [5.524, 7.492, 11.625], [2.369, 4.428, 5.934], [9.448, 1.827, 11.935], [0.579, 6.617, 7.378], [7.783, 6.165, 12.492], [7.842, 5.805, 15.695], [9.398, 4.539, 7.155], [5.057, 4.369, 8.005], [8.849, 8.543, 6.0], [2.846, 0.21, 5.428], [7.275, 9.92, 11.963], [0.757, 1.27, 8.692], [10.086, 7.746, 5.279], [2.122, 8.178, 5.799], [4.6, 2.428, 12.877], [6.447, 5.502, 9.856], [7.41, 8.107, 5.367], [7.438, 3.297, 8.381], [5.185, 3.452, 10.467], [5.612, 6.641, 6.614], [4.942, 7.736, 9.206], [0.212, 9.646, 11.88], [5.364, 5.053, 6.574], [3.929, 5.725, 15.419], [3.479, 7.142, 14.851], [6.166, 9.104, 7.438], [8.04, 3.655, 6.904], [4.534, 8.16, 14.168], [0.121, 5.148, 9.486], [8.665, 8.577, 9.102], [9.86, 1.13, 7.887], [9.723, 7.996, 15.08], [3.031, 4.456, 11.944], [8.774, 3.982, 10.763], [2.357, 2.89, 5.381], [8.14, 10.051, 9.438], [7.058, 4.859, 13.04], [6.804, 4.389, 6.093], [8.179, 2.622, 11.37], [1.598, 4.3, 7.39], [0.884, 10.303, 9.399], [5.981, 8.136, 6.131], [7.162, 1.653, 10.574], [1.528, 5.65, 5.18], [4.521, 3.802, 11.944], [9.491, 1.085, 6.3], [6.094, 4.043, 9.194], [8.904, 10.156, 5.848], [3.611, 9.394, 7.626], [0.962, 7.053, 5.861], [2.609, 6.76, 13.439], [10.014, 8.12, 9.925], [7.622, 7.576, 9.893], [1.04, 2.419, 9.698], [5.452, 4.883, 12.785], [6.967, 0.04, 10.477], [4.023, 1.028, 13.615], [8.875, 8.168, 7.574], [4.966, 9.235, 8.517], [0.256, 5.11, 7.893], [3.715, 10.369, 12.601], [6.063, 7.055, 10.164], [3.306, 9.262, 6.027], [0.788, 9.138, 10.488], [5.507, 10.217, 9.731], [8.444, 2.309, 6.08], [2.484, 6.501, 23.758], [5.727, 0.028, 20.173], [2.48, 1.252, 23.761], [9.521, 5.044, 19.93], [5.981, 8.941, 23.817], [4.615, 2.488, 18.516], [4.228, 1.291, 21.807], [2.857, 1.436, 14.689], [9.482, 5.13, 22.287], [4.232, 2.544, 23.391], [0.733, 7.793, 23.389], [5.897, 3.909, 18.244], [7.73, 7.794, 23.388], [9.952, 2.974, 16.272], [9.486, 9.206, 18.48], [9.531, 0.113, 20.054], [7.731, 1.294, 21.806], [0.732, 2.543, 23.39], [0.656, 6.133, 19.682], [2.482, 8.942, 23.82], [0.245, 2.689, 18.922], [0.733, 4.015, 22.001], [0.728, 1.293, 21.805], [2.482, 3.693, 23.818], [9.48, 6.498, 23.759], [7.729, 6.544, 21.804], [2.553, 0.11, 20.069], [0.772, 1.008, 19.679], [5.98, 6.5, 23.759], [9.482, 3.689, 23.812], [0.159, 7.92, 19.341], [2.484, 10.38, 22.292], [1.298, 2.699, 15.109], [5.981, 1.251, 23.761], [5.981, 5.13, 22.288], [2.577, 7.792, 16.067], [5.899, 5.106, 19.969], [4.322, 6.31, 19.715], [4.167, 10.049, 19.001], [7.731, 9.267, 22.001], [5.982, 10.38, 22.291], [9.482, 8.938, 23.812], [5.982, 3.692, 23.816], [7.157, 0.629, 18.954], [4.229, 6.541, 21.802], [6.747, 6.887, 15.315], [9.996, 8.543, 16.614], [8.32, 1.251, 14.662], [4.174, 8.125, 19.016], [4.231, 4.015, 22.002], [4.231, 7.792, 23.389], [0.393, 0.727, 15.335], [0.602, 8.608, 14.496], [7.732, 2.544, 23.389], [1.438, 9.501, 16.246], [2.595, 5.095, 16.79], [4.232, 9.265, 22.002], [3.133, 10.466, 17.13], [9.372, 3.922, 18.25], [4.285, 1.622, 16.664], [9.483, 10.38, 22.289], [0.735, 9.266, 22.002], [2.482, 5.13, 22.289], [7.731, 4.016, 22.0], [5.652, 0.366, 17.632], [2.652, 3.106, 16.62], [8.652, 0.52, 17.39], [7.859, 5.061, 17.148], [0.703, 10.338, 17.975], [9.482, 1.248, 23.762], [0.731, 6.541, 21.804], [7.66, 2.808, 18.656], [4.236, 5.25, 17.977], [9.245, 10.403, 13.008], [7.289, 3.265, 12.599], [9.373, 6.136, 10.892], [9.325, 6.418, 15.272], [3.53, 8.337, 12.107], [1.205, 3.206, 13.212], [7.596, 9.204, 18.814], [0.794, 5.302, 17.813], [1.801, 5.123, 13.225], [1.497, 4.826, 14.995], [8.532, 8.746, 14.246], [2.107, 8.271, 10.633], [6.588, 2.409, 14.533], [7.501, 4.558, 14.596], [6.614, 8.007, 13.544], [0.395, 3.469, 11.224], [5.722, 3.088, 16.279], [9.356, 1.31, 16.063], [2.529, 5.523, 20.122], [0.417, 5.53, 12.212]]}, "structure_after_r2SCAN": {"cell_angstrom": [10.5, 10.5, 29.0], "elements": "O O O O Si O O Si O O O Si O O Si O O Si O O O O O O O O O O Si O Si O Si O O Si O Si O O O O Si O Si O O Si O O Si Si Si O O Si O O O O O Si Si O Si Si O Si Si Si O O O O O O O O O O Hf Hf Hf Hf Hf O Hf O O Hf Hf O O O O O O O O Hf O O O Hf Hf O Hf O O Hf Hf O Hf O O Hf O O O O O O Hf O O Hf Hf Hf O O Hf Hf Hf O Hf O O O O O O O O O O Lu O Lu O Lu O O O Ge O O O Lu O Lu Lu O Ge O O", "tags": "010000101011000010001100101101100111011101101010101010001111111000110110212121212221211122121222221122121221111222212111122112112111222211111221111111111111111111111", "positions_angstrom": [[1.927, 1.31, 7.576], [5.194, 0.749, 14.704], [3.949, 4.829, 5.804], [0.362, 1.265, 5.455], [1.901, 1.433, 5.943], [4.692, 8.739, 5.32], [5.554, 7.464, 11.615], [2.369, 4.428, 5.934], [9.451, 1.79, 11.906], [0.579, 6.617, 7.378], [7.782, 6.12, 12.479], [7.902, 5.724, 15.656], [9.398, 4.539, 7.155], [5.057, 4.369, 8.005], [8.849, 8.543, 6.0], [2.846, 0.21, 5.428], [7.314, 9.926, 11.948], [0.757, 1.27, 8.692], [10.086, 7.746, 5.279], [2.122, 8.178, 5.799], [4.59, 2.384, 12.861], [6.446, 5.49, 9.843], [7.41, 8.107, 5.367], [7.438, 3.297, 8.381], [5.191, 3.424, 10.45], [5.612, 6.641, 6.614], [4.966, 7.728, 9.194], [0.318, 9.687, 11.847], [5.364, 5.053, 6.574], [3.965, 5.648, 15.393], [3.499, 7.063, 14.84], [6.166, 9.104, 7.438], [8.04, 3.655, 6.904], [4.532, 8.108, 14.158], [0.121, 5.149, 9.483], [8.681, 8.568, 9.108], [9.86, 1.13, 7.887], [9.78, 7.885, 14.977], [3.036, 4.407, 11.919], [8.788, 3.966, 10.755], [2.357, 2.89, 5.381], [8.147, 10.039, 9.418], [7.058, 4.811, 13.025], [6.804, 4.389, 6.093], [8.191, 2.598, 11.343], [1.598, 4.3, 7.39], [0.9, 10.285, 9.346], [5.981, 8.136, 6.131], [7.174, 1.647, 10.53], [1.528, 5.65, 5.18], [4.522, 3.753, 11.927], [9.491, 1.085, 6.3], [6.093, 4.031, 9.189], [8.904, 10.156, 5.848], [3.611, 9.394, 7.626], [0.962, 7.053, 5.861], [2.639, 6.683, 13.415], [10.029, 8.129, 9.938], [7.645, 7.558, 9.888], [1.063, 2.417, 9.686], [5.454, 4.832, 12.764], [6.985, 0.033, 10.467], [4.019, 0.955, 13.564], [8.875, 8.168, 7.574], [4.966, 9.235, 8.517], [0.256, 5.11, 7.893], [3.788, 10.317, 12.5], [6.087, 7.042, 10.15], [3.306, 9.262, 6.027], [0.83, 9.134, 10.451], [5.523, 10.212, 9.722], [8.444, 2.309, 6.08], [2.46, 6.242, 23.689], [5.727, -0.212, 20.114], [2.456, 0.992, 23.692], [9.54, 4.828, 19.89], [5.958, 8.682, 23.747], [4.616, 2.37, 18.494], [4.205, 1.032, 21.737], [2.791, 1.261, 14.587], [9.458, 4.87, 22.217], [4.208, 2.285, 23.321], [0.709, 7.534, 23.319], [5.918, 3.761, 18.219], [7.707, 7.534, 23.319], [9.965, 2.857, 16.215], [9.467, 9.016, 18.381], [9.495, -0.086, 19.966], [7.707, 1.034, 21.736], [0.708, 2.284, 23.32], [0.648, 5.948, 19.632], [2.458, 8.682, 23.751], [0.25, 2.48, 18.838], [0.71, 3.756, 21.931], [0.704, 1.033, 21.735], [2.458, 3.433, 23.749], [9.457, 6.238, 23.689], [7.705, 6.284, 21.734], [2.522, -0.124, 20.0], [0.75, 0.806, 19.627], [5.956, 6.241, 23.689], [9.458, 3.43, 23.742], [0.093, 7.712, 19.263], [2.46, 10.12, 22.222], [1.31, 2.581, 15.066], [5.958, 0.992, 23.692], [5.958, 4.871, 22.218], [2.572, 7.698, 16.038], [5.883, 4.924, 19.932], [4.31, 6.139, 19.668], [4.159, 9.863, 18.949], [7.708, 9.007, 21.931], [5.958, 10.121, 22.222], [9.458, 8.678, 23.742], [5.958, 3.432, 23.746], [7.184, 0.445, 18.964], [4.206, 6.282, 21.732], [6.826, 6.839, 15.296], [10.005, 8.435, 16.505], [8.296, 1.176, 14.627], [4.144, 7.943, 18.939], [4.208, 3.755, 21.932], [4.208, 7.533, 23.319], [0.344, 0.608, 15.245], [0.653, 8.51, 14.399], [7.708, 2.285, 23.32], [1.45, 9.423, 16.178], [2.624, 4.966, 16.759], [4.208, 9.005, 21.932], [3.125, 10.363, 17.079], [9.39, 3.751, 18.2], [4.32, 1.492, 16.665], [9.46, 10.12, 22.22], [0.712, 9.007, 21.933], [2.458, 4.87, 22.219], [7.707, 3.757, 21.93], [5.647, 0.242, 17.619], [2.675, 2.976, 16.547], [8.647, 0.381, 17.338], [7.944, 4.984, 17.103], [0.692, 10.159, 17.911], [9.458, 0.988, 23.692], [0.707, 6.281, 21.735], [7.673, 2.653, 18.596], [4.269, 5.101, 17.915], [9.335, 10.38, 13.025], [7.296, 3.226, 12.565], [9.401, 6.13, 10.921], [9.38, 6.309, 15.168], [3.542, 8.281, 12.076], [1.216, 3.128, 13.181], [7.574, 9.032, 18.697], [0.81, 5.13, 17.76], [1.83, 5.056, 13.215], [1.545, 4.721, 14.963], [8.601, 8.648, 14.132], [2.14, 8.244, 10.562], [6.572, 2.343, 14.485], [7.505, 4.491, 14.571], [6.625, 7.977, 13.548], [0.409, 3.439, 11.231], [5.742, 2.979, 16.253], [9.339, 1.205, 16.03], [2.524, 5.326, 20.04], [0.432, 5.498, 12.226]]}, "run_times": ["melt and quench of 2 cells with the learned potential PET-MAD, 64 runs (165 atoms): 2,014 to 6,081 s each on 4 vCPUs (AMD EPYC, Intel Xeon).", "r²SCAN relaxation, 128 runs (165 atoms): 111 to 1,196 s each on 16 vCPUs (AMD EPYC, Intel Xeon).", "HSE06 single point, 4 runs (165 atoms): 721 to 975 s each on 16 vCPUs (AMD EPYC, Intel Xeon)."]}